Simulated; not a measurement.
{"formula": "Sc8OSe4S3", "space_group": "R-3m", "property": "orbital make-up of the electronic states", "method": {"name": "r²SCAN, with Löwdin's projections of the states", "program": "our DFT code", "known_error": "In our tests on 61 crystals, our DFT code and VASP agreed within 0.05 eV on a centre and 1 point on a share nine times in ten, but another choice of orbitals often changes a share by 10 to 60% of itself, and typically moves a centre by 0.1 eV, or by 0.3 for an early metal's d and 0.7 for a metal's p."}, "notes": ["Our DFT code projects the states on free atoms' orbitals, made orthogonal by Löwdin's method, and our own script averages over energy, so counts and shares are approximate.", "A shell's centre is the mean energy of the middle 80% of its filled states, over all its element's atoms, and its marks are the means around their 10% and 90% points. Its count includes its share of the bonds, so a formally empty shell has one too.", "What a shell has below the lowest energy that is counted, as in the 2s bands of N, O and F, is left out, so its count can be short.", "Energies are from the Fermi level, and states are counted down to −12 eV. A shell may have gaps between its marks, so its centre is a mean and needn't be a level. Weight in a distant band can pull a mark far out, and the centre too.", "Densities of states are of both spins, and are converged to about 5%, except beside narrow peaks and in dips. Those at the Fermi level are averaged over about 0.1 eV, so beside a steep edge they take in its tail.", "The rest of the states lies in shells that aren't named, such as most elements' outer s, or in no orbital, as between the atoms. Most metals' empty p shells aren't projected on, so their neighbours' counts and shares take in part of that weight.", "The d shell of Sc is wide enough to take in part of the neighbours' states, so its weight in the filled states and at the Fermi level can be too high.", "These states are calculated without spin–orbit coupling, which would split Se 4p."], "values": {"filled_shells": {"Sc 3d": {"electrons_per_atom": 1.8, "centre_eV": -3.07, "lower_mark_eV": -6.5, "upper_mark_eV": -0.3}, "O 2p": {"electrons_per_atom": 5.0, "centre_eV": -6.33, "lower_mark_eV": -7.1, "upper_mark_eV": -5.6}, "Se 4p": {"electrons_per_atom": 4.8, "centre_eV": -4.75, "lower_mark_eV": -6.5, "upper_mark_eV": -3.3}, "S 3p": {"electrons_per_atom": 4.7, "centre_eV": -6.0, "lower_mark_eV": -7.2, "upper_mark_eV": -4.6}}, "states_at_the_fermi_level_per_eV_per_atom": 0.37, "mean_states_per_eV_per_atom_in_ranges_from_the_fermi_level": {"−1.5 to 0 eV": 0.31, "−0.3 to 0 eV": 0.38, "0 to 0.3 eV": 0.54, "0 to 1.5 eV": 0.89}, "shares_at_the_fermi_level_percent": {"Sc 3d": 88, "Se 4p": 4, "S 3p": 1, "O 2p": 1, "the rest": 7}, "states_at_the_fermi_level_per_eV_per_atom_of_its_element": {"Sc 3d": 0.65, "O 2p": 0.052, "Se 4p": 0.053, "S 3p": 0.022}}, "structure": {"cell": {"a": 7.388, "c": 18.443}, "sites": [["Sc", "6c", 0, 0, 0.2607], ["Sc", "18h", 0.1572, 0.8428, 0.069], ["O", "3a", 0, 0, 0], ["Se", "3b", 0, 0, 0.5], ["Se", "9d", 0.5, 0, 0.5], ["S", "9e", 0.5, 0, 0]], "relaxed_in": "r²SCAN", "starting_structure": "a calculated one from the Alexandria database"}, "ground_state": {"method": "r²SCAN", "program": "our DFT code", "energy_above_hull_meV_per_atom": 121, "magnetic_order": "none"}, "notes_on_the_results": {"notes": ["Within 1.5 eV of the Fermi level the density of states, per eV and atom and averaged over about 0.1 eV, is highest (1.57) at the upper end of that range. Within 1.5 eV of the Fermi level it is lowest (0.13) at the lower end of that range."]}, "run_times": {"this_property": ["Our DFT code, r²SCAN single point with density of states (16 atoms, 6×6×6 k-mesh, 11×11×11 k-mesh for the density of states): 57 s on 16 vCPUs (Intel Xeon)."]}}